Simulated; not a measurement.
{"formula": "Y12Co6Ni", "space_group": "Im-3", "property": "electric field gradients and quadrupole couplings", "method": {"name": "r²SCAN", "program": "dft", "known_error": "In our tests on 74 crystals, none a known magnet or with a U, 83 quadrupole couplings lay typically 10% from the measured ones, but small ones can be far off, and in four salts with nearly degenerate d orbitals Fe's Mössbauer splittings were mostly 1.6 to 3 times too large."}, "notes": ["The gradients are for atoms at rest. Vzz is the tensor's principal value of largest size. A coupling is the size of eQVzz/h, for the isotope's tabulated quadrupole moment Q (Stone, IAEA, INDC(NDS)-0833, 2021).", "The gradients are those of the magnetic state, whose order, uneven filling of the orbitals or slight distortion can give a site a gradient or an asymmetry that the structure's symmetry forbids. Where it makes a site's atoms differ, the largest is given. An NQR line leaves out the hyperfine field of that order, which would split it.", "The remaining notes are on the crystal's structure and ground state.", "r²SCAN puts the magnetic metals Cr, Fe and Co too low in energy beside many of their compounds, so one that has been made can seem unstable, most of all where that element is among its competing phases.", "r²SCAN can give a metal moments that are too large, or that the real one lacks, and can choose the wrong order."], "caution": "Some of these results are doubtful; see the notes after them.", "structure": {"cell": {"a": 9.629}, "sites": [["Y", "24g", 0, 0.1903, 0.2984], ["Co", "12e", 0.1124, 0, 0.5], ["Ni", "2a", 0, 0, 0]], "relaxed_in": "r²SCAN", "starting_structure": "a calculated one from the Alexandria database"}, "values": {"sites": {"Y": {"Vzz_1e21_V_per_m2": -4.47, "asymmetry": 0.53}, "Co": {"Vzz_1e21_V_per_m2": 4.77, "asymmetry": 0.76, "Vzz_axis": "along ⟨100⟩ (towards a neighbouring Co)", "isotope": "59Co", "quadrupole_coupling_size_MHz": 48.5, "highest_NQR_line_MHz": 9.74}, "Ni": {"Vzz_1e21_V_per_m2": 0.0}}}, "ground_state": {"method": "r²SCAN", "program": "dft", "energy_above_hull_meV_per_atom": 94, "magnetic_order": "ferrimagnetic"}, "notes_on_the_results": {"notes": ["At Y, a coarser mesh of k-points may change the gradient by up to a quarter, or by 0.04 × 10²¹ V/m² where it is small."]}, "run_times": {"this_property": ["r²SCAN single point with electric field gradients, 2 runs (19 atoms, spin-polarised): 49 s (6×6×6 k-mesh) and 2.2 min (8×8×8 k-mesh) on 16 vCPUs.", "r²SCAN single point (19 atoms, 6×6×6 k-mesh, spin-polarised): 45 s on 16 vCPUs (AMD EPYC).", "Together these used 60 vCPU-minutes."]}}